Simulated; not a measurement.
{"step": "CH3NC(CH3)NCH* + O* → CH3NC(CH3)NC* + OH*", "face": "Cu(111)", "about": "Part of a network of reactions for the thermal atomic layer deposition of Cu on itself. The slab was cut from the crystal at rev-vdW-DF2's lattice (a = 3.608 Å), and is 6.2 Å thick, with its lowest 50% of atoms held. In rev-vdW-DF2's tests of this slab with Cl, CO and an adatom, a finer k-mesh than the energies' moved an energy of adsorption by up to 0.02 eV (1.4%), a wider cell (where the site was the same) by 0.03 eV (2.2%), and more held layers by 0.04 eV (3.0%), where the percentages are of those energies' mean size.", "method": "Plane-wave PAW DFT in our DFT code. rev-vdW-DF2 made the structures and vibrations, from starts that learned potentials proposed, and r²SCAN+rVV10, optB88-vdW and RPBE are single points on those structures. optB88-vdW is close kin to rev-vdW-DF2, so their agreement shows little, and RPBE has no dispersion, so it binds large fragments too weakly. A star marks what is adsorbed. Each fragment is alone in its cell on a clean face, where a film that grows is crowded and rough. Energies are electronic, with no zero-point energy unless they say so. The slab is Cu64, with its lowest 32 atoms held, in a cell of 0.90 nm² by 25 Å, with a dipole correction. Its k-mesh is 2×2 shifted for structures and 4×4 shifted for energies, which are extrapolated from a Gaussian smearing of 0.2 eV. Each energy had a search for lower electronic states. rev-vdW-DF2's also tested for a magnet, and the other methods have spin only where it found one. Wavenumbers are with the slab held still, so by the reduced mass the stretch of a bond to one of its atoms is too low, by up to about half where that atom is much the lighter. Reactants and products are each at their lowest found, and apart, from runs that aren't among those timed here. Atoms count as bonded within 1.22 times the sum of their covalent radii plus 0.1 Å, and hollows of different stacking aren't told apart.", "search": "The learned potential PET-MAD began 18 scans and 40 guesses with the bonds half made, and refined the lowest, which it also tried at 24 other places. Another learned potential climbed from 32 copies of the lowest tops. DFT tried 4 of the lowest paths, and a lower one may exist. Moves between sites and conformers are taken to be faster than the step. One calculator jumped between all these structures, which is the likely cause of any warning on its trajectory's energy.", "known_errors": ["Against 15 barriers of small molecules on Ru, Rh, Ir and NiAl, derived from measurements (three are those of functionals that match molecular beams, one of them RPBE), the mean absolute error was 0.41 eV (46% of the mean size) in rev-vdW-DF2, 0.50 (55%) in r²SCAN+rVV10, 0.35 (39%) in optB88-vdW and 0.16 (18%) in RPBE. On average rev-vdW-DF2 put the 7 from the gas 0.56 eV (77%) too low, the 5 splittings on the surface 0.29 eV (31%) too low and the 3 recombinations 0.28 eV (22%) too high. In rev-vdW-DF2, 29 differences between them of over 0.2 eV (0.87 on average) were 58% off, and 86% had the right sign. So rev-vdW-DF2 missed our pass mark (0.2 eV and 25%, with differences under 50% off and 85% right in sign). RPBE met it. Trends between faces are barely tested. No measured case had a halogen, a precursor or a large ligand, or was on Mo or a silicide.", "A random 162 steps were searched again on PET-MAD alone, about three times as hard and from another seed. In rev-vdW-DF2 its top was over 0.1 eV lower (about 14% of a typical barrier) in 24, and that much higher in 11. Only 10 of the lower ones were converged saddles that lead to the products, and those were at most 0.5 eV lower.", "As a test of the program alone, VASP made r²SCAN+rVV10 single points on the same structures for 1099 steps of smaller fragments without spin. Its barriers differed from our DFT code's by a mean 0.004 eV (0.6% of their mean size), and by at most 0.03."], "outcome": "The top is a saddle that was converged on DFT's forces, with a negative curvature along its mode. DFT relaxations from its two sides gave the structures before and after it. Those could stop at 0.05 eV/Å, so either may be a shelf and no true minimum.", "top_above_the_reactants_eV": {"rev-vdW-DF2": 0.84, "r²SCAN+rVV10": 1.07, "optB88-vdW": 0.8, "RPBE": 0.62, "range": "0.45 eV, 54% of their mean size (0.27 eV without RPBE)"}, "reaction_energy_eV": {"rev-vdW-DF2": -0.44, "r²SCAN+rVV10": -0.38, "optB88-vdW": -0.43, "RPBE": -0.63, "range": "0.25 eV, 53% of their mean size (0.06 eV without RPBE)", "signs": "agree"}, "rates": {"about": "By transition-state theory, at kT/h over the highest in free energy of the top and the two sides, with no tunnelling, diffusion or count of equivalent paths. Where two fragments meet, a constant is per site, and is to be multiplied by both coverages. The adsorbate's atoms vibrate harmonically on a rigid slab, with imaginary modes and those under 50 cm⁻¹ raised to that, which understates the entropy of what is loosely bound.", "°C": [200, 300, 400], "forward": {"rev-vdW-DF2_zero_point_change_to_the_top_eV": -0.15, "rev-vdW-DF2_prefactor_over_the_top_at_300_°C_per_s": "7.2e+12", "log10_rate_constant_per_s": {"rev-vdW-DF2": [5.4, 6.8, 7.7], "r²SCAN+rVV10": [3.0, 4.8, 6.0], "optB88-vdW": [5.8, 7.1, 8.0], "RPBE": [7.8, 8.7, 9.4], "range": [4.8, 3.9, 3.4], "range_without_RPBE": [2.8, 2.3, 2.0]}}, "backward": {"rev-vdW-DF2_zero_point_change_to_the_top_eV": -0.12, "rev-vdW-DF2_prefactor_over_the_top_at_300_°C_per_s": "3.8e+12", "log10_rate_constant_per_s": {"rev-vdW-DF2": [0.2, 2.4, 3.9], "r²SCAN+rVV10": [-1.5, 0.9, 2.7], "optB88-vdW": [0.7, 2.8, 4.2], "RPBE": [0.6, 2.7, 4.2], "range": [2.2, 1.9, 1.5], "range_without_RPBE": [2.2, 1.9, 1.5]}}}, "in_rev-vdW-DF2": {"apart": {"CH3NC(CH3)NCH*": "C to 2 Cu; N to 2 Cu; N to 1 Cu", "O*": "O to 3 Cu", "CH3NC(CH3)NC*": "C to 3 Cu; N to 1 Cu", "OH*": "O to 3 Cu"}, "along_the_path": {"before": {"eV_against_the_top_on_the_structures_mesh": -0.48, "parting_C1–H2_Å": 1.11, "forming_H2–O14_Å": 2.19, "bonded": "C to 1 Cu; N to 1 Cu; O to 3 Cu"}, "top": {"eV_against_the_top_on_the_structures_mesh": 0.0, "parting_C1–H2_Å": 1.34, "forming_H2–O14_Å": 1.26, "bonded": "C to 1 Cu; N to 1 Cu; O to 3 Cu"}, "after": {"eV_against_the_top_on_the_structures_mesh": -1.18, "parting_C1–H2_Å": 4.04, "forming_H2–O14_Å": 0.97, "bonded": "C to 3 Cu; N to 1 Cu; O to 3 Cu"}}, "at_the_top": {"bonds_to_the_slab_Å": {"C1–Cu(s)": [1.95], "N9–Cu(s)": [2.06], "O14–Cu(s)": [1.95, 1.97, 2.05]}, "own_bonds_Å": {"C1–H2": 1.34, "C1–N3": 1.24, "N3–C4": 1.37, "C4–C5": 1.5, "C4–N9": 1.3, "N9–C10": 1.47}, "bader_charge_e": -0.98, "bader_charges_e": {"C1": 0.48, "N3": -1.31, "C4": 1.06, "C5": 0.03, "N9": -1.08, "C10": 0.31, "O14": -1.03}, "work_function_eV": {"clean": 5.02, "with_it": 3.89}, "d_band_centre_of_the_bonded_atoms_when_clean_eV": -2.44, "largest_move_of_a_slab_atom_Å": 0.3, "wavenumbers_cm-1": "1378i 33 78 93 112 146 165 178 238 260 300 318 330 370 409 477 542 572 591 796 961 1002 1038 1053 1066 1097 1233 1249 1349 1371 1401 1420 1435 1437 1501 1713 2887 2943 2945 2984 3005 3058", "structure_Å": "C1 0.00 0.00 1.94; H2 1.21 0.57 1.84; N3 -0.70 -0.17 2.95; C4 -2.00 -0.53 3.23; C5 -2.21 -1.05 4.62; H6 -1.24 -1.28 5.08; H7 -2.84 -1.95 4.62; H8 -2.71 -0.30 5.26; N9 -2.94 -0.38 2.35; C10 -4.31 -0.61 2.83; H11 -4.46 -0.21 3.84; H12 -5.02 -0.09 2.16; H13 -4.56 -1.68 2.82; O14 2.24 1.05 1.28; Cu(s) -0.17 -0.35 0.04; Cu(s) -2.72 -0.29 0.30; Cu(s) 2.44 -0.40 -0.02; Cu(s) 1.09 1.99 -0.02; Cu(s) 3.69 1.91 0.12"}}, "run_times": ["a search for a fragment's poses with the learned potential PET-MAD (77 atoms): 1,170 s on 16 vCPUs (Intel Xeon).", "a search for a step's saddles with the learned potential PET-MAD (78 atoms): 880 s on 16 vCPUs (AMD EPYC).", "rev-vdW-DF2 search for a saddle and its ends in our DFT code, with the learned potential PET-MAD choosing the steps, 2 runs (78 atoms): 1,046 to 2,081 s each on 16 vCPUs (AMD EPYC, Intel Xeon).", "rev-vdW-DF2 relaxation of a slab in our DFT code (64 atoms): 33 s on 16 vCPUs (AMD EPYC).", "rev-vdW-DF2 single point on a slab in our DFT code, with a search for lower electronic states, 3 runs (64 to 78 atoms): 22 to 608 s each on 16 vCPUs (AMD EPYC, Intel Xeon).", "r²SCAN+rVV10 single point on a slab in our DFT code, with a search for lower electronic states, 2 runs (64 to 78 atoms): 210 to 696 s each on 16 vCPUs (AMD EPYC, Intel Xeon).", "optB88-vdW single point on a slab in our DFT code, with a search for lower electronic states, 2 runs (64 to 78 atoms): 73 to 128 s each on 16 vCPUs (Intel Xeon).", "RPBE single point on a slab in our DFT code, with a search for lower electronic states, 2 runs (64 to 78 atoms): 50 to 77 s each on 16 vCPUs (AMD EPYC).", "searches for saddles and their ends with a learned potential, and not DFT (78 atoms): 24 s on one shared H100.", "rev-vdW-DF2 force constants of an adsorbate by finite differences in our DFT code, 3 runs (78 atoms): 395 to 723 s each on 16 vCPUs (AMD EPYC, Intel Xeon)."]}